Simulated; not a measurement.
{"formula": "Cs3La2DySe6", "space_group": "C2/m", "property": "band gap", "method": {"name": "HSE06, without phonons or spin–orbit coupling", "program": "our DFT code", "known_error": "In our tests on six semiconductors with 4f electrons in the core, HSE06's gap was narrower than the measured one, mostly an edge of absorption, by 0.35 eV on average and by up to 0.6."}, "notes": ["HSE06's band edges were sought on its k-mesh, at points where the ground state's bands lie at or near their edges, and where its own levels pointed to a narrower gap. So a place that symmetry doesn't fix is usually taken from those bands, and is only rough.", "Real 4f levels can lie within the gap, and absorb light below it.", "Coordinates of k are in the reciprocal axes of the conventional cell.", "The remaining notes are on the crystal's structure and ground state.", "Dy is calculated as trivalent, with its 4f electrons held in the core, so their moment and levels are left out. Its PAW file is pslibrary's, regenerated with an added f projector that was set by agreement with VASP."], "structure": {"cell": {"a": 7.57, "b": 13.111, "c": 8.693, "beta": 106.88}, "sites": [["Cs", "2a", 0, 0, 0], ["Cs", "4g", 0, 0.3307, 0], ["La", "4h", 0, 0.1664, 0.5], ["Dy", "2d", 0, 0.5, 0.5], ["Se", "4i", 0.2432, 0, 0.6917], ["Se", "8j", 0.2239, 0.3396, 0.6904]], "relaxed_in": "r²SCAN+rVV10", "starting_structure": "a calculated one from the Alexandria database"}, "values": {"band_gap_eV": 2.8, "gap_type": "indirect", "valence_top_at": "Γ", "conduction_bottom_at": "zone-boundary point k = (0, 1, 0)", "least_direct_gap_eV": 3.07, "least_direct_gap_at": "near k = (0.5, 0.34, −0.49)"}, "ground_state": {"method": "r²SCAN+rVV10", "program": "our DFT code", "energy_above_hull_meV_per_atom": 7, "band_gap_eV": 2.35, "magnetic_order_without_4f_moments": "none"}, "run_times": {"this_property": ["Our DFT code, HSE06 single point with band energies (12 atoms, 3×3×3 k-mesh, bands at 7 k-points): 4.0 min on 16 vCPUs (Intel Xeon)."]}}